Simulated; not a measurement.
{"layers_of": "IrCp", "formula": "IrC5H5", "series": "Only the coverage changes.", "abbreviations": {"Cp": "cyclopentadienyl, C5H5"}, "face": "Ir(111)", "about": "Part of a network of reactions for the thermal atomic layer deposition of Ir on itself. The slab was cut from the crystal at rev-vdW-DF2's lattice (a = 3.859 Å), and is 11.1 Å thick, with its lowest 67% of atoms held. In rev-vdW-DF2's tests of this slab with Cl, CO and an adatom, a finer k-mesh than the energies' moved an energy of adsorption by up to 0.02 eV (1.0%), a wider cell (where the site was the same) by 0.05 eV (2.3%), and more held layers by 0.06 eV (2.9%), where the percentages are of those energies' mean size.", "method": "Plane-wave PAW DFT in our DFT code. rev-vdW-DF2 made the structures and vibrations, from starts that learned potentials proposed, and r²SCAN+rVV10, optB88-vdW and RPBE are single points on those structures. optB88-vdW is close kin to rev-vdW-DF2, so their agreement shows little. RPBE has no dispersion, so it binds large fragments too weakly, to the slab and to each other. A star marks what is adsorbed. Energies are electronic, with no zero-point energy unless they say so. PET-MAD ran with D3 dispersion. The slab is Ir96, with its lowest 64 atoms held, in a cell of 1.03 nm² by 30 Å, with a dipole correction. Its k-mesh is 2×2 shifted for structures and 3×3 shifted for energies, which are extrapolated from a Gaussian smearing of 0.2 eV. Each energy had a search for lower electronic states. rev-vdW-DF2's also tested for a magnet, and the other methods have spin only where it found one. Each layer is the lowest that was found with every copy whole and touching the slab, and with no atom of the slab over about 1.8 Å from its site. It has to repeat with the cell, so an order that doesn't fit is missed. Copies may not come within bonding distance, of about 1.25 single bonds, except by metal, Si or B atoms, or as bare P. Nothing here tests a layer against breaking up, or against a compound of the film. The cell holds only a few copies, and some counts can't pack evenly in it. So where the binding jumps, and by how much, depends on the cell as well as on the ligand. ", "known_errors": ["Against 9 binding energies of H, O and small molecules on Ru, Rh and Ir, derived from measurements, the mean absolute error was 0.33 eV (29% of the mean size) in rev-vdW-DF2, 0.49 (43%) in r²SCAN+rVV10, 0.33 (29%) in optB88-vdW and 0.29 (25%) in RPBE. In rev-vdW-DF2, all of them were too strong. RPBE's error is mostly that of NH₃ and two alkanes, which it binds too weakly or not at all. In rev-vdW-DF2, 7 differences between them of over 0.2 eV (0.61 on average) were 25% off, and 100% had the right sign. So rev-vdW-DF2 missed our pass mark (0.2 eV and 25%, with differences under 50% off and 85% right in sign). Trends between faces are barely tested. No measured case had a halogen, a precursor or a large ligand, or was on Mo or a compound.", "Against the 7 densest layers seen in vacuum on Ru and Rh, the mean absolute error was 0.10 of a layer (17% of the mean size) in rev-vdW-DF2, 0.14 (23%) in r²SCAN+rVV10, 0.10 (17%) in optB88-vdW and 0.08 (14%) in RPBE. Ours end where one more molecule binds by under 30 kT, partly at assumed temperatures, and Cl's and Br's were 56% and 31% too dense in rev-vdW-DF2, though slow sticking may limit the measured ones. Against 2 measured falls of binding with coverage on Ru, the mean absolute error was 0.18 eV (41% of the mean size) in rev-vdW-DF2, 0.15 (34%) in r²SCAN+rVV10, 0.18 (40%) in optB88-vdW and 0.07 (16%) in RPBE. So rev-vdW-DF2 met our pass mark (20% in the layers, and 0.2 eV and 50% in the falls). No measured case was of a large ligand, or on Mo or a compound.", "For 42 random fragments and faces, a search twice as long from another seed differed by 0.010 eV a copy on average over 216 counts (4% of their mean change with coverage), and 0.24 at worst, where no atom of the slab had moved by over 0.8 Å. Where one had, it was 0.037 eV a copy on average over 69 counts (11% of their mean change with coverage), and 0.23 at worst.", "In 54 random cases with no spin in the narrower cells, VASP's r²SCAN+rVV10 gave the changes in a copy's mean energy with coverage within 0.011 eV of this program's on average (2.4% of their mean size), and 0.05 eV at worst."], "search": "At each count the learned potential PET-MAD began 80 to 96 relaxations, of ordered and random arrangements and of changes to the lowest. Another learned potential also ranked the lowest, with short anneals. DFT relaxed up to 4 of each count, and a lower one may exist.", "reaction": "Ir(solid) + 5 CH4(g) → Ir(Cp)* + 7.5 H2(g)", "how_to_read": "A further copy's energy is the mean for those added since the row before. Structures have z from the clean slab's highest atom, and leave out H. Distances between copies leave out H.", "clean_face_in_rev-vdW-DF2": {"sides_Å": [[10.91, 0.0], [-5.46, 9.45]], "repeats_of_its_smallest_cell": 16, "work_function_eV": 5.75, "highest_atoms_Å": "Ir 0.00 0.00 -2.18; Ir -1.36 2.36 -2.18; Ir -2.72 4.72 -2.18; Ir -4.09 7.09 -2.18; Ir 2.73 0.00 -2.18; Ir 1.37 2.36 -2.18; Ir 0.00 4.72 -2.18; Ir -1.36 7.09 -2.18; Ir 5.46 0.00 -2.18; Ir 4.10 2.36 -2.18; Ir 2.73 4.72 -2.18; Ir 1.37 7.09 -2.18; Ir 8.19 0.00 -2.18; Ir 6.83 2.36 -2.18; Ir 5.46 4.72 -2.18; Ir 4.10 7.09 -2.18; Ir 0.01 1.57 0.00; Ir -1.35 3.93 0.00; Ir -2.72 6.29 0.00; Ir -4.08 8.66 0.00; Ir 2.74 1.57 0.00; Ir 1.38 3.93 0.00; Ir 0.01 6.29 0.00; Ir -1.35 8.66 0.00; Ir 5.47 1.57 0.00; Ir 4.11 3.93 0.00; Ir 2.74 6.29 0.00; Ir 1.38 8.66 0.00; Ir 8.20 1.57 0.00; Ir 6.83 3.93 0.00; Ir 5.47 6.29 0.00; Ir 4.11 8.66 0.00"}, "layers": [{"copies": 1, "per_nm²": 1.0, "each_further_copy_eV": {"rev-vdW-DF2": 4.91, "r²SCAN+rVV10": 5.41, "optB88-vdW": 4.88, "RPBE": 6.06, "range": "1.18 eV, 22% of their mean size (0.53 eV without RPBE)", "signs": "agree"}, "in_rev-vdW-DF2": {"copies_by_their_bonds": {"Ir to 3 Ir": 1}, "bonds_to_the_slab_Å": {"Ir–Ir": "2.53 to 2.54"}, "mean_bader_charge_e": 0.28, "work_function_eV": 4.45, "largest_move_of_a_slab_atom_Å": 0.11, "structure_Å": "Ir 1.40 2.34 1.96; C 2.28 3.19 3.83; C 0.86 3.44 3.83; C 0.19 2.18 3.82; C 1.18 1.14 3.83; C 2.47 1.77 3.82"}}, {"copies": 2, "per_nm²": 1.9, "each_further_copy_eV": {"rev-vdW-DF2": 5.29, "r²SCAN+rVV10": 5.77, "optB88-vdW": 5.21, "RPBE": 6.74, "range": "1.53 eV, 27% of their mean size (0.56 eV without RPBE)", "signs": "agree"}, "mean_of_all_copies_eV": {"rev-vdW-DF2": 5.1, "r²SCAN+rVV10": 5.59, "optB88-vdW": 5.05, "RPBE": 6.4}, "in_rev-vdW-DF2": {"copies_by_their_bonds": {"Ir to 3 Ir": 2}, "bonds_to_the_slab_Å": {"Ir–Ir": "2.52 to 2.58"}, "to_the_nearest_other_copy_Å": "3.41", "mean_bader_charge_e": 0.17, "work_function_eV": 4.0, "largest_move_of_a_slab_atom_Å": 0.11, "structure_Å": "Ir -2.64 4.68 2.00; C -1.27 4.38 3.73; C -2.53 3.77 4.06; C -3.54 4.79 4.05; C -2.91 6.03 3.72; C -1.50 5.78 3.54; Ir 5.47 -0.01 2.00; C 6.01 -0.73 4.04; C 4.62 -0.36 4.04; C 4.53 1.04 3.74; C 5.86 1.53 3.54; C 6.78 0.45 3.75"}}, {"copies": 3, "per_nm²": 2.9, "each_further_copy_eV": {"rev-vdW-DF2": 5.32, "r²SCAN+rVV10": 5.85, "optB88-vdW": 5.23, "RPBE": 7.13, "range": "1.90 eV, 32% of their mean size (0.62 eV without RPBE)", "signs": "agree"}, "mean_of_all_copies_eV": {"rev-vdW-DF2": 5.18, "r²SCAN+rVV10": 5.68, "optB88-vdW": 5.11, "RPBE": 6.64}, "in_rev-vdW-DF2": {"copies_by_their_bonds": {"Ir to 3 Ir": 3}, "bonds_to_the_slab_Å": {"Ir–Ir": "2.51 to 2.71"}, "to_the_nearest_other_copy_Å": "2.76 to 3.38", "contacts_of_bonding_length_between_copies": {"Ir–Ir": 1}, "mean_bader_charge_e": 0.13, "work_function_eV": 3.67, "largest_move_of_a_slab_atom_Å": 0.16, "structure_Å": "Ir 1.53 7.12 2.19; C 1.33 6.35 4.27; C 2.22 7.48 4.30; C 3.37 7.16 3.51; C 3.20 5.82 3.03; C 1.94 5.32 3.48; Ir -2.84 4.73 2.01; C -1.63 4.58 3.87; C -2.85 3.85 4.07; C -3.95 4.76 3.95; C -3.41 6.06 3.68; C -1.97 5.96 3.64; Ir 5.36 -0.10 2.16; C 5.04 -0.23 4.40; C 3.78 0.06 3.77; C 3.90 1.32 3.12; C 5.25 1.80 3.31; C 5.94 0.86 4.14"}}, {"copies": 4, "per_nm²": 3.9, "each_further_copy_eV": {"rev-vdW-DF2": 5.69, "r²SCAN+rVV10": 6.21, "optB88-vdW": 5.68, "RPBE": 8.12, "range": "2.44 eV, 38% of their mean size (0.53 eV without RPBE)", "signs": "agree"}, "mean_of_all_copies_eV": {"rev-vdW-DF2": 5.3, "r²SCAN+rVV10": 5.81, "optB88-vdW": 5.25, "RPBE": 7.01}, "in_rev-vdW-DF2": {"copies_by_their_bonds": {"Ir to 3 Ir": 3, "C to 1 Ir; Ir to 3 Ir": 1}, "bonds_to_the_slab_Å": {"C–Ir": "2.12", "Ir–Ir": "2.55 to 2.73"}, "to_the_nearest_other_copy_Å": "2.73 to 3.30", "contacts_of_bonding_length_between_copies": {"Ir–Ir": 3}, "mean_bader_charge_e": 0.04, "work_function_eV": 3.4, "largest_move_of_a_slab_atom_Å": 0.14, "structure_Å": "Ir 5.43 -0.04 2.18; C 3.22 -0.04 2.71; C 4.06 -0.07 3.87; C 4.79 1.15 3.88; C 4.37 1.90 2.72; C 3.03 1.39 2.23; Ir 8.16 0.01 2.24; C 7.99 1.66 3.75; C 8.07 0.39 4.42; C 9.36 -0.17 4.13; C 10.07 0.75 3.31; C 9.23 1.89 3.09; Ir 1.37 7.04 2.23; C 2.14 5.21 3.48; C 2.08 6.35 4.33; C 0.72 6.81 4.38; C -0.06 5.96 3.52; C 0.82 4.96 2.99; Ir 6.93 5.52 2.14; C 6.36 7.05 3.62; C 5.33 6.05 3.53; C 5.87 4.81 4.02; C 7.25 5.03 4.33; C 7.54 6.42 4.11"}}, {"copies": 5, "per_nm²": 4.8, "each_further_copy_eV": {"rev-vdW-DF2": 8.42, "r²SCAN+rVV10": 9.16, "optB88-vdW": 8.04, "RPBE": 9.9, "range": "1.86 eV, 21% of their mean size (1.12 eV without RPBE)", "signs": "agree"}, "mean_of_all_copies_eV": {"rev-vdW-DF2": 5.93, "r²SCAN+rVV10": 6.48, "optB88-vdW": 5.81, "RPBE": 7.59}, "in_rev-vdW-DF2": {"copies_by_their_bonds": {"Ir to 3 Ir": 5}, "bonds_to_the_slab_Å": {"Ir–Ir": "2.52 to 2.82"}, "to_the_nearest_other_copy_Å": "2.65 to 3.27", "contacts_of_bonding_length_between_copies": {"Ir–Ir": 3}, "mean_bader_charge_e": 0.03, "work_function_eV": 4.05, "largest_move_of_a_slab_atom_Å": 0.11, "structure_Å": "Ir 4.21 5.47 2.10; C 5.35 4.94 4.97; C 5.79 5.77 5.97; C 4.95 6.94 5.99; C 4.00 6.81 5.01; C 4.19 5.54 4.28; Ir -1.34 2.37 2.04; C -1.97 1.84 4.13; C -0.62 2.31 4.18; C -0.60 3.66 3.70; C -1.95 4.02 3.36; C -2.80 2.90 3.64; Ir -0.07 8.04 2.23; C 0.30 6.88 4.12; C 0.19 8.27 4.43; C 1.23 8.96 3.72; C 2.02 7.99 3.02; C 1.40 6.71 3.22; Ir 4.10 0.94 2.06; C 4.10 2.26 3.70; C 4.72 1.86 4.97; C 3.77 1.91 5.96; C 2.52 2.36 5.40; C 2.71 2.59 4.05; Ir -2.73 8.12 2.21; C -4.21 9.03 3.55; C -3.09 8.63 4.35; C -2.97 7.21 4.25; C -4.01 6.73 3.38; C -4.82 7.85 3.03"}}], "denser_layers": "With 6 copies PET-MAD's relaxations left no such layer: a copy rose out of contact with the slab (27 starts); two copies came within bonding distance (19 starts); a copy broke up (18 starts). DFT didn't try that count. Beyond 4 in the cell further copies bind over 3.5 eV more weakly than a lone one in rev-vdW-DF2, so those rows are forced packings. A real layer may saturate well before that.", "whether_the_methods_agree_on_further_copies": {"margin_eV": 0.05, "on_each_member's_sign": {"agree": 5, "disagree": 0}, "on_each_pair's_order": {"agree": 9, "disagree": 0, "too_close_to_tell": 1}}, "run_times": ["a search for a fragment's layers with the learned potential PET-MAD (162 atoms): 3,540 s on 16 vCPUs (AMD EPYC).", "anneals by molecular dynamics, and relaxations with a learned potential, and not DFT, 5 runs (107 to 151 atoms): 89 to 120 s each on one shared H100.", "relaxations with a learned potential, and not DFT, 5 runs (107 to 151 atoms): 2 to 4 s each on one shared H100.", "rev-vdW-DF2 relaxation of a slab in our DFT code, 20 runs (96 to 151 atoms): 58 to 836 s each on 16 vCPUs (AMD EPYC).", "rev-vdW-DF2 single point on a slab in our DFT code, with a search for lower electronic states, 7 runs (96 to 151 atoms): 37 to 991 s each on 16 vCPUs (AMD EPYC).", "r²SCAN+rVV10 single point on a slab in our DFT code, with a search for lower electronic states, 6 runs (96 to 151 atoms): 276 to 536 s each on 16 vCPUs (AMD EPYC).", "optB88-vdW single point on a slab in our DFT code, with a search for lower electronic states, 6 runs (96 to 151 atoms): 70 to 218 s each on 16 vCPUs (AMD EPYC, Intel Xeon).", "RPBE single point on a slab in our DFT code, with a search for lower electronic states, 6 runs (96 to 151 atoms): 52 to 128 s each on 16 vCPUs (AMD EPYC)."]}